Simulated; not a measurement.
{"fragment": "O2", "formula": "O2", "covered_by": "(MeCp)*, 3 in the cell, or 1.9 a nm²", "abbreviations": {"MeCp": "methylcyclopentadienyl, C6H7"}, "face": "Ir(111)", "about": "Part of a network of reactions for the thermal atomic layer deposition of Ir on itself. The slab was cut from the crystal at rev-vdW-DF2's lattice (a = 3.859 Å), and is 11.1 Å thick, with its lowest 67% of atoms held. In rev-vdW-DF2's tests of this slab with Cl, CO and an adatom, a finer k-mesh than the energies' moved an energy of adsorption by up to 0.02 eV (1.0%), a wider cell (where the site was the same) by 0.05 eV (2.3%), and more held layers by 0.06 eV (2.9%), where the percentages are of those energies' mean size.", "method": "Plane-wave PAW DFT in our DFT code. rev-vdW-DF2 made the structures and vibrations, from starts that learned potentials proposed, and r²SCAN+rVV10, optB88-vdW and RPBE are single points on those structures. optB88-vdW is close kin to rev-vdW-DF2, so their agreement shows little. RPBE has no dispersion, so it binds large fragments too weakly, to the slab and to each other. A star marks what is adsorbed. Energies are electronic, with no zero-point energy unless they say so. PET-MAD ran with D3 dispersion. The slab is Ir150, with its lowest 100 atoms held, in a cell of 1.61 nm² by 27.5 Å, with a dipole correction. Its k-mesh is 2×2 shifted for structures and 3×3 shifted for energies, which are extrapolated from a Gaussian smearing of 0.2 eV. Each energy had a search for lower electronic states. rev-vdW-DF2's also tested for a magnet, and the other methods have spin only where it found one. In a bond or a structure the slab's atoms are marked (s) and the layer's (l), and z is from the slab's highest atom under the layer alone. Atoms count as bonded within 1.22 times the sum of their covalent radii plus 0.1 Å, and hollows of different stacking aren't told apart. Wavenumbers are with the slab held still, so by the reduced mass the stretch of a bond to one of its atoms is too low, by up to about half where that atom is much the lighter. The layer is held still too, so the stretch of a heavy atom's bond to one of its light atoms can be several times too low. The layer's copies are spectators, and whatever the equation names is added to them. Every structure has that same count, which stay whole on the slab but are arranged anew, and its energy is taken against the layer alone, as its own search arranged it, which needn't be the lowest way. What is added can squeeze the spectators into the rest of a small cell, which can cost more than on a wide face at this coverage. Only a metal atom that is added, bare or in a complex, may bond to spectators, and not if one of its ligands is their like. Any other bond to one counts as another species, and so as another step. Whether such a layer would form, or last at a process's temperature, isn't tested here.", "the_layer_alone_in_rev-vdW-DF2": {"copies_by_their_bonds": {"C to 1 Ir (×5)": 3}}, "known_errors": ["Against 9 binding energies of H, O and small molecules on Ru, Rh and Ir, derived from measurements, the mean absolute error was 0.33 eV (29% of the mean size) in rev-vdW-DF2, 0.49 (43%) in r²SCAN+rVV10, 0.33 (29%) in optB88-vdW and 0.29 (25%) in RPBE. In rev-vdW-DF2, all of them were too strong. RPBE's error is mostly that of NH₃ and two alkanes, which it binds too weakly or not at all. In rev-vdW-DF2, 7 differences between them of over 0.2 eV (0.61 on average) were 25% off, and 100% had the right sign. So rev-vdW-DF2 missed our pass mark (0.2 eV and 25%, with differences under 50% off and 85% right in sign). Trends between faces are barely tested. No measured case had a halogen, a precursor or a large ligand, or was on Mo or a compound.", "That check is of clean faces. Among spectators only two values were checked, water's binding among O on Ru and CO's barrier to burning among O on Rh (with 0.44 of a layer, against the measured 0.5), and the mean absolute error was 0.18 eV (20% of the mean size) in rev-vdW-DF2, 0.33 (37%) in r²SCAN+rVV10, 0.18 (21%) in optB88-vdW and 0.27 (30%) in RPBE. These are too few for a pass.", "A lower arrangement may exist. A fragment that is no step's reactant has seldom had such a start.", "Of 161 random states and tops on covered faces, a search twice as long from another seed found one lower by over 0.1 eV for 29 (18%), by 1.12 eV at most, and only a higher one for 25. It found one for 1 of the 2 that had none.", "In 14 random cases with no spin in the narrower cells, VASP's r²SCAN+rVV10 gave the saddles' heights over their two ends within 0.008 eV of this program's on average (1.0% of their mean size), and 0.04 eV at worst."], "search": "The learned potential PET-MAD relaxed 56 starts, and then 32 changes to the lowest. The starts brought the free molecule down onto the layer or into a hole in it, or took its poses from the clean face, so a lower form may lie behind a barrier. Another learned potential relaxed the lowest again. DFT relaxed 4 of the proposed structures.", "reaction": "O2(g) → O2*", "its_energy_eV": {"covered": {"rev-vdW-DF2": -1.75, "r²SCAN+rVV10": -1.71, "optB88-vdW": -1.8, "RPBE": -0.95, "range": "0.85 eV, 55% of their mean size (0.09 eV without RPBE)", "signs": "agree"}, "clean": {"rev-vdW-DF2": -1.59, "r²SCAN+rVV10": -1.55, "optB88-vdW": -1.61, "RPBE": -0.87}}, "rise_from_the_clean_face_eV": {"rev-vdW-DF2": -0.16, "r²SCAN+rVV10": -0.16, "optB88-vdW": -0.19, "RPBE": -0.08, "range": "0.11 eV, 75% of their mean size (0.03 eV without RPBE)", "signs": "agree"}, "in_rev-vdW-DF2": {"bonded": "O to 1 Ir (×2)", "bonded_on_the_clean_face": "O to 1 Ir (×2)", "bonds_to_the_slab_Å": {"O1–Ir(s)": [1.99], "O2–Ir(s)": [1.99]}, "own_bonds_Å": {"O1–O2": 1.44}, "bader_charge_e": -0.8, "bader_charges_e": {"O1": -0.4, "O2": -0.41}, "work_function_eV": {"the_layer_alone": 4.01, "with_it": 4.16}, "wavenumbers_cm-1": "139 214 254 427 564 650", "to_the_nearest_spectators_Å": ["O2–H(l) 2.44", "O1–H(l) 2.46", "O1–H(l) 3.42"], "structure_Å": "O1 0.00 0.00 1.79; O2 -0.65 1.28 1.78; Ir(s) 0.35 -0.53 -0.09; Ir(s) -0.96 1.79 -0.12; H(l) -2.37 2.88 2.45; H(l) 2.29 0.71 2.34; H(l) -2.85 -1.62 2.77"}, "notes": ["Some of the clean face's values are from a cell of another width."], "run_times": ["a search for a fragment's layers with the learned potential PET-MAD (241 atoms): 2,875 s on 16 vCPUs (AMD EPYC).", "anneals by molecular dynamics, and relaxations with a learned potential, and not DFT (189 atoms): 151 s on one shared H100.", "relaxations with a learned potential, and not DFT, 2 runs (189 to 191 atoms): 2 s each on one shared H100.", "rev-vdW-DF2 relaxation of a slab in our DFT code, 9 runs (189 to 191 atoms): 203 to 1,790 s each on 16 vCPUs (AMD EPYC, Intel Xeon).", "a run of our DFT code that needed more memory, 3 runs (189 to 191 atoms): 253 to 544 s each on 16 vCPUs (AMD EPYC, Intel Xeon).", "rev-vdW-DF2 single point on a slab in our DFT code, with a search for lower electronic states, 3 runs (189 to 191 atoms): 839 to 2,164 s each on 32 vCPUs (AMD EPYC, Intel Xeon).", "a search for a fragment's poses with the learned potential PET-MAD (152 atoms): 382 s on 16 vCPUs (Intel Xeon).", "a search for a fragment's poses among spectators with the learned potential PET-MAD (191 atoms): 504 s on 16 vCPUs (AMD EPYC).", "r²SCAN+rVV10 single point on a slab in our DFT code, with a search for lower electronic states, 2 runs (189 to 191 atoms): 792 to 850 s each on 16 vCPUs (AMD EPYC).", "optB88-vdW single point on a slab in our DFT code, with a search for lower electronic states, 2 runs (189 to 191 atoms): 238 to 1,582 s each on 16 vCPUs (AMD EPYC, Intel Xeon).", "RPBE single point on a slab in our DFT code, with a search for lower electronic states, 2 runs (189 to 191 atoms): 256 to 279 s each on 16 vCPUs (AMD EPYC).", "rev-vdW-DF2 single point on a slab in our DFT code, with a search for lower electronic states (189 atoms): 169 s on 16 vCPUs (AMD EPYC).", "rev-vdW-DF2 force constants of an adsorbate by finite differences in our DFT code (191 atoms): 854 s on 16 vCPUs (AMD EPYC)."]}